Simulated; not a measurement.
{"formula": "Sc5ZrAu4", "space_group": "P4/mmm", "property": "electric field gradients and quadrupole couplings", "method": {"name": "r²SCAN", "program": "dft", "known_error": "These runs use's own PAW data, which differ from the ground state's."}, "notes": ["The gradients are for atoms at rest. Vzz is the tensor's principal value of largest size. A coupling is the size of eQVzz/h, for the isotope's tabulated quadrupole moment Q (Stone, IAEA, INDC(NDS)-0833, 2021). A site's number counts its element's sites in the structure's order.", "Spin–orbit coupling is left out, which can move the gradients at and beside Au. In our tests it moved some heavy elements' by next to nothing, and Bi's in Bi₂Se₃ by over half."], "caution": "Some of these results are doubtful; see the notes after them.", "structure": {"cell": {"a": 3.345, "c": 18.11}, "sites": [["Sc", "1a", 0, 0, 0], ["Sc", "2g", 0, 0, 0.19], ["Sc", "2g", 0, 0, 0.3801], ["Zr", "1d", 0.5, 0.5, 0.5], ["Au", "2h", 0.5, 0.5, 0.0949], ["Au", "2h", 0.5, 0.5, 0.2862]], "relaxed_in": "r²SCAN", "starting_structure": "a calculated one from the Alexandria database"}, "values": {"sites": {"Sc1": {"Vzz_1e21_V_per_m2": 0.09, "asymmetry": 0.0, "isotope": "45Sc", "quadrupole_coupling_size_MHz": 0.477, "highest_NQR_line_MHz": 0.102}, "Sc2": {"Vzz_1e21_V_per_m2": 0.17, "asymmetry": 0.0, "isotope": "45Sc", "quadrupole_coupling_size_MHz": 0.928, "highest_NQR_line_MHz": 0.199}, "Sc3": {"Vzz_1e21_V_per_m2": -0.18, "asymmetry": 0.0, "isotope": "45Sc", "quadrupole_coupling_size_MHz": 0.934, "highest_NQR_line_MHz": 0.2}, "Zr": {"Vzz_1e21_V_per_m2": 3.87, "asymmetry": 0.0, "isotope": "91Zr", "quadrupole_coupling_size_MHz": 16.4, "highest_NQR_line_MHz": 4.93}, "Au1": {"Vzz_1e21_V_per_m2": -1.48, "asymmetry": 0.0, "Vzz_axis": "along c", "isotope": "197Au", "quadrupole_coupling_size_MHz": 19.5, "highest_NQR_line_MHz": 9.76}, "Au2": {"Vzz_1e21_V_per_m2": -9.31, "asymmetry": 0.0, "Vzz_axis": "along c", "isotope": "197Au", "quadrupole_coupling_size_MHz": 123, "highest_NQR_line_MHz": 61.6}}}, "ground_state": {"method": "r²SCAN", "program": "dft", "energy_above_hull_meV_per_atom": 60, "magnetic_order": "none"}, "notes_on_the_results": {"notes": ["At Au1, a coarser mesh of k-points changes the gradient by 14%.", "By Löwdin's projections in the DFT code, Au1's d orbitals hold 9.60 electrons, and dxy + dx²−y² − (dxz + dyz)/2 − dz² is 0.00, with z along the axis of Vzz; Au2's d orbitals hold 9.60 electrons, and dxy + dx²−y² − (dxz + dyz)/2 − dz² is +0.01, with z along the axis of Vzz. These counts move charge from anions to cations, so they compare only between sites with like neighbours, and to about 0.03 electron. A positive imbalance makes Vzz more positive, but uneven p orbitals, which aren't counted, often outweigh it.", "The gradient at Au1 and Au2 is less sure than the known error says. Those of linear gold(I) were 11 to 38% too small, and those of square-planar gold(III) up to 1.9 mm/s off, most of all where the measured one is near zero.", "At Sc1, Sc2, Sc3 and Zr, a coarser mesh of k-points may change the gradient by up to a quarter, or by 0.04 × 10²¹ V/m² where it is small."]}, "run_times": {"this_property": ["r²SCAN single point with electric field gradients (10 atoms, 1,944 k-points): 70 s on 4 vCPUs (Intel Xeon).", "r²SCAN single point with electric field gradients on a coarser k-mesh as a check (10 atoms, 968 k-points): 45 s on 4 vCPUs (Intel Xeon).", "r²SCAN single point (10 atoms, 512 k-points): 33 s on 4 vCPUs (AMD EPYC).", "Together these used 9.9 vCPU-minutes."]}}